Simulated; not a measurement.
{"formula": "Y2AuZn", "space_group": "P4/mmm", "property": "Bader charges", "method": {"name": "r²SCAN, with Bader's analysis of the density", "program": "our DFT code", "known_error": "In our tests on over 100 crystals, our DFT code's and VASP's mean charges of an element differed by 0.01 e in the median, and by about 0.3 e at most, in perchlorates, where our DFT code's match a calculation with all the electrons."}, "notes": ["A Bader charge is not an oxidation state: in a salt it's usually smaller, and in an alloy it also counts how the atoms share the space.", "Our own script averages the atoms' charges, and gives any maximum of the density on a bond between two like atoms of a non-metal or metalloid to those atoms.", "Electrons between the atoms, as in an electride, count as an atom's unless the density has a maximum there.", "The values leave out spin–orbit coupling."], "structure": {"cell": {"a": 5.038, "c": 3.594}, "sites": [["Y", "2e", 0, 0.5, 0.5], ["Au", "1a", 0, 0, 0], ["Zn", "1c", 0.5, 0.5, 0]], "relaxed_in": "r²SCAN", "starting_structure": "a calculated one from the Alexandria database"}, "values": {"mean_charges_e": {"Y": 1.62, "Au": -2.01, "Zn": -1.24}, "mean_basin_volumes_Å3": {"Y": 16.5, "Au": 32.4, "Zn": 25.9}}, "ground_state": {"method": "r²SCAN", "program": "our DFT code", "energy_above_hull_meV_per_atom": 17, "magnetic_order": "none"}, "run_times": {"this_property": ["Our DFT code, r²SCAN single point with Bader charges (4 atoms, 2,420 k-points): 17 s on 4 vCPUs (AMD EPYC)."]}}